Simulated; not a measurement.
{"formula": "La4AgC", "space_group": "C2/c", "property": "magnetic ground state among collinear orders", "method": {"name": "r²SCAN", "program": "dft", "known_error": "On metals with no moment on V to Ni or in an f shell in our tests, it told rightly whether a magnet has a net moment or is an antiferromagnet in 4 of 7, gave moments to 7 of 18 that have no magnetic order, and made weak magnets' moments several times too large. Its competing phases and elements may have used any of our builds. Put on one zero, their energies agreed within 0.13 meV per atom in nine of ten, but about one magnetic run in fifty ended in another state."}, "notes": ["The moments are spins alone, and a site's is that within a sphere whose radius is about 0.4 of its atom's shortest bond.", "A label such as La1 counts that element's sites, in the structure's order.", "The polarisation is averaged over about 0.1 eV.", "r²SCAN can give a metal moments that are too large, or that the real one lacks, and can choose the wrong order."], "caution": "Some of these results are doubtful; see the notes after them.", "structure": {"cell": {"a": 14.721, "b": 6.536, "c": 7.506, "beta": 106.97}, "sites": [["La", "8f", 0.0939, 0.0946, 0.947], ["La", "8f", 0.1843, 0.4341, 0.6577], ["Ag", "4e", 0, 0.3655, 0.25], ["C", "4c", 0.25, 0.25, 0]], "relaxed_in": "r²SCAN", "starting_structure": "a calculated one from the Alexandria database"}, "values": {"magnetic_order": "ferromagnetic", "kind_of_order_is_decided_in_this_method": false, "net_moment_μB_per_formula_unit": 1.21, "magnetisation_T": 0.082, "site_moments_μB": {"La1": 0.04, "La2": 0.11}, "spin_polarisation_at_fermi_level_percent": 9, "list_of_orders": [{"order": "parallel spins", "energy_meV_per_magnetic_atom": 0}, {"order": "no moments", "energy_meV_per_magnetic_atom": 33}]}, "ground_state": {"method": "r²SCAN", "program": "dft", "energy_above_hull_meV_per_atom": 71}, "notes_on_the_results": {"notes": ["A rougher run with slight opposed spins ended close enough in energy to parallel spins that those may not be the lowest, so the kind of order isn't decided.", "By their coarse meshes of k-points, the list's energies can be several meV off.", "This is the lowest state found from seven collinear starts. The list's distances and energies, per magnetic atom, are from rougher runs with fewer k-points, on the structure relaxed from parallel spins. With the two compared states relaxed and with the full k-points, the best other state lies 27 meV per magnetic atom higher. Most of the moment lies outside the spheres of the atoms that count as magnetic, so these energies aren't couplings between those atoms' spins. One rougher run, whose opposed spins are slight within the atomic spheres, ended 10.9 meV per magnetic atom above parallel spins, and isn't counted among the other states. So parallel spins may lead by less or not at all. The atoms that count as magnetic here are half of the La."]}}